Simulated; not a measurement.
{"formula": "Cs2ReH9", "space_group": "P-62m", "property": "refractive index and optical absorption", "method": {"name": "r²SCAN by independent particles, moved to HSE06's gap, without excitons, local fields, phonons or spin–orbit coupling", "program": "dft", "known_error": "In our tests on 54 crystals with direct gaps over 1.2 eV, it missed the refractive index measured below the gap by 3% on average, while Abbe numbers were about a quarter too high, and absorption near the edge was often only half the measured."}, "notes": ["If p, d or f levels of Re form a band edge, spin–orbit coupling mixes them, which can brighten a weak or forbidden transition, though not one that parity forbids, and can shrink the spread between polarisations.", "The remaining notes are on the crystal's structure and ground state.", "The gap in r²SCAN is typically 20 to 30% too narrow, by our tests.", "With spin–orbit coupling a gap in r²SCAN is usually too narrow, so it needn't be nearer the real one than the gap without."], "caution": "Some of these results are doubtful; see the notes after them.", "structure": {"cell": {"a": 10.444, "c": 6.03}, "sites": [["Cs", "3f", 0.41, 0, 0], ["Cs", "3g", 0.7385, 0, 0.5], ["Re", "1a", 0, 0, 0], ["Re", "2d", "1/3", "2/3", 0.5], ["H", "3f", 0.8396, 0, 0], ["H", "6i", 0.1155, 0, 0.1976], ["H", "6k", 0.158, 0.5275, 0.5], ["H", "12l", 0.235, 0.6925, 0.2976]], "relaxed_in": "r²SCAN", "starting_structure": "a guess, made by putting other elements into another crystal's structure, and relaxing or resizing it with learned potentials"}, "values": {"refractive_index_at_long_wavelengths": 1.7, "electronic_permittivity": 2.9, "refractive_index_at_589_nm": 1.73, "refractive_index_at_589_nm_by_polarisation": {"across c": 1.73, "along c": 1.72}, "birefringence_at_long_wavelengths": 0.008, "birefringence_at_589_nm": 0.008, "abbe_number": 39, "onset_of_direct_absorption_at_1_per_μm_eV": 6.09, "onset_above_band_gap_eV": 0.18, "onset_of_direct_absorption_at_10_per_μm_eV": 6.29, "direct_absorption_at_589_nm_per_μm": 0, "efficiency_of_an_ideal_solar_cell_0.5_μm_thick_by_direct_absorption_percent": 0.0}, "ground_state": {"method": "r²SCAN", "program": "dft", "energy_above_hull_meV_per_atom": 0, "magnetic_order": "none"}, "notes_on_the_results": {"notes": ["Every transition is moved up by 0.66 eV, which makes the least direct gap 6.02 eV, as in HSE06. The band gap in HSE06 is 5.91 eV, and without phonons nothing is absorbed between the two.", "The transition across r²SCAN's least direct gap, at Γ, is weak: its Kane energy 2|p|²/m is 0.93 eV, as a mean over polarisations (1.4 across c and 0.00 along c). That is summed over the 2 transitions within about 0.03 eV of the lowest. The first transition at that point whose mean Kane energy is 1 eV or more lies 0.39 eV higher.", "Some polarisation reaches 1 per μm at 6.04 eV, and at 6.15 eV all of them do, a spread of 0.11 eV. By axis, it is first reached at 6.04 eV across c and 6.15 eV along c.", "Up to 13 eV, the mean ε₂, smoothed by 0.1 eV, has a peak of 3.7 at 8.1 eV.", "Spin–orbit coupling, which is left out, narrows the least direct gap by 0.16 eV, and may move the onsets by as much.", "The onsets share the error of HSE06's gap. In our tests on crystals other than halides to which it gave 4 to 6 eV, HSE06 missed 14 measured band gaps by 0.4 eV on average, nearly always too narrow, and 28 edges of absorption by as much, either way.", "The remaining notes are on the crystal's structure and ground state.", "The crystal's relaxation began in space group Amm2 with 36 atoms in the primitive cell, and ended within 0.03 Å of the higher symmetry of space group P-62m."]}, "run_times": {"this_property": ["HSE06 single point with band energies (36 atoms, 9 k-points, bands at 6 k-points): 45 s on 16 vCPUs (Intel Xeon).", "r²SCAN single point with independent-particle optics (36 atoms, 32 k-points, 16-point k-mesh for the optics, 195 bands, k·p interpolation between the k-points): 4.1 min on 4 vCPUs (Intel Xeon).", "r²SCAN single point with independent-particle optics (36 atoms, 32 k-points, 1 k-point for the optics, 87 empty bands): 98 s on 4 vCPUs (Intel Xeon).", "Together these used 35 vCPU-minutes."]}}